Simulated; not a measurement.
{"formula": "C14H12O6S3", "space_group": "C2/c", "property": "band gap", "method": {"name": "HSE06, without phonons or spin–orbit coupling, but for the values that name the coupling", "program": "dft", "known_error": ""}, "structure": {"cell": {"a": 24.774, "b": 7.072, "c": 8.529, "beta": 103.97}, "sites": [["C", "8f", 0.0235, 0.019, 0.3183], ["C", "8f", 0.0408, 0.1988, 0.3739], ["C", "8f", 0.0874, 0.2005, 0.504], ["C", "8f", 0.105, 0.0178, 0.5467], ["C", "8f", 0.1519, 0.0356, 0.1797], ["C", "8f", 0.1922, 0.4955, 0.3546], ["C", "8f", 0.1989, 0.2862, 0.3369], ["H", "8f", 0.1071, 0.3241, 0.5677], ["H", "8f", 0.1521, 0.4699, 0.8793], ["H", "8f", 0.1952, 0.4304, 0.7451], ["H", "8f", 0.1958, 0.2072, 0.4443], ["H", "8f", 0.2251, 0.4509, 0.954], ["H", "8f", 0.2383, 0.2516, 0.3081], ["O", "8f", 0.0352, 0.4807, 0.1698], ["O", "8f", 0.1543, 0.2225, 0.2034], ["O", "8f", 0.1841, 0.0776, 0.7592], ["S", "4e", 0, 0.3746, 0.25], ["S", "8f", 0.0644, 0.1516, 0.9268]], "relaxed_in": "r²SCAN+rVV10", "starting_structure": "a measured one from the Crystallography Open Database"}, "values": {"band_gap_eV": 2.47, "gap_type": "direct", "valence_top_at": "Γ", "conduction_bottom_at": "Γ", "least_direct_gap_eV": 2.47, "band_gap_with_spin_orbit_eV": 2.47}, "ground_state": {"method": "r²SCAN+rVV10", "program": "dft", "energy_above_hull_meV_per_atom": 260, "band_gap_eV": 1.88, "magnetic_order": "none"}, "notes_on_the_results": {"notes": ["Spin–orbit coupling doesn't change the gap in r²SCAN on this structure, and so is taken not to change HSE06's."]}, "run_times": {"this_property": ["HSE06 single point with band energies (70 atoms, 15 k-points, bands at 5 k-points): 26 s on 32 vCPUs (AMD EPYC).", "r²SCAN single point, 2 runs (70 atoms): 7 s (15 k-points) and 25 s (64 k-points) on 16 vCPUs (Intel Xeon).", "r²SCAN single point with band energies, 2 runs (70 atoms, 15 k-points): 22 s (bands at 12 k-points) and 35 s (bands at 51 k-points) on 16 vCPUs (Intel Xeon).", "r²SCAN+SOC single point with band energies (70 atoms, 15 k-points, with a search for the band edges over many further k-points): 37 s on 16 vCPUs (Intel Xeon).", "Together these used 47 vCPU-minutes.", "Of these, the runs added for a study of the band edges with spin–orbit coupling (methods run: r²SCAN, r²SCAN+SOC) used 34 vCPU-minutes.", "A calculation may also rest on runs that weren't added for it."]}}